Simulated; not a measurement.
{"formula": "Y2MgZrN", "space_group": "P4/mmm", "property": "electric field gradients and quadrupole couplings", "method": {"name": "r²SCAN", "program": "dft", "known_error": "In our tests on 74 crystals, 83 quadrupole couplings of various elements lay typically 10% from the measured ones, and within 25% four times in five, though small ones can be far off."}, "notes": ["The gradients are for atoms at rest. Vzz is the tensor's principal value of largest size. A coupling is the size of eQVzz/h, for the isotope's tabulated quadrupole moment Q (Stone, IAEA, INDC(NDS)-0833, 2021)."], "caution": "Some of these results are doubtful; see the notes after them.", "structure": {"cell": {"a": 4.862, "c": 4.541}, "sites": [["Y", "2e", 0, 0.5, 0.5], ["Mg", "1a", 0, 0, 0], ["Zr", "1c", 0.5, 0.5, 0], ["N", "1d", 0.5, 0.5, 0.5]], "relaxed_in": "r²SCAN", "starting_structure": "a calculated one from the Alexandria database"}, "values": {"sites": {"Y": {"Vzz_1e21_V_per_m2": -10.9, "asymmetry": 0.47}, "Mg": {"Vzz_1e21_V_per_m2": -0.11, "asymmetry": 0.0, "isotope": "25Mg", "quadrupole_coupling_size_MHz": 0.529, "highest_NQR_line_MHz": 0.159}, "Zr": {"Vzz_1e21_V_per_m2": -20.3, "asymmetry": 0.0, "isotope": "91Zr", "quadrupole_coupling_size_MHz": 86.5, "highest_NQR_line_MHz": 25.9}, "N": {"Vzz_1e21_V_per_m2": -1.11, "asymmetry": 0.0, "Vzz_axis": "along c (towards a neighbouring Zr)", "isotope": "14N", "quadrupole_coupling_size_MHz": 0.546, "highest_NQR_line_MHz": 0.41}}}, "ground_state": {"method": "r²SCAN", "program": "dft", "energy_above_hull_meV_per_atom": 70, "magnetic_order": "none"}, "notes_on_the_results": {"notes": ["By Löwdin's projections, N's p orbital along the axis of Vzz holds 1.44 electrons, and the two across it 1.41 each on average. These counts move charge from anions to cations, so they compare only between sites with like neighbours, and to about 0.03 electron. In our tests an imbalance of under 0.2 electron followed the gradient poorly.", "At Y, Mg and Zr, a coarser mesh of k-points may change the gradient by up to a quarter, or by 0.04 × 10²¹ V/m² where it is small."]}, "run_times": {"this_property": ["r²SCAN single point with electric field gradients, 2 runs (5 atoms): 18 s (1,694 k-points) and 28 s (3,718 k-points) on 4 vCPUs (Intel Xeon).", "r²SCAN single point (5 atoms, 784 k-points): 19 s on 4 vCPUs (Intel Xeon).", "Together these used 4.3 vCPU-minutes."]}}